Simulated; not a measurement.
{"material": "amorphous Si₀.₅Ta₀.₅O₁.₉₃N₀.₂₁ on 4H-SiC", "family": "amorphous insulators on GaN and silicon carbide", "design": {"channel": "4H-SiC", "host": "Ta", "guest": "Si", "share": 0.5, "nitrogen": 0.1}, "what": "one periodic stack of amorphous Si₀.₅Ta₀.₅O₁.₉₃N₀.₂₁ and 4H-SiC(0001), with two interfaces", "formula": "Ta16C120H24N8O72Si136", "method": "Quenched from the melt with the learned potential PET-MAD, and partly relaxed in r²SCAN with the channel's inner planes held. The barriers use this stack's line-up, HSE06 edges for the channel, and dielectric-dependent PBE0 edges for the vibrating glass. The channel is two mirrored halves, whose backs are capped with hydrogen and face each other across a gap.", "check_against_measurements": {"summary": "Barriers for holes were compared with 18 photoemission values from three groups, mostly of simple oxides on GaN. A change of insulator within one group's values was 0.63 eV off, against 1.03 eV for predicting no change, but among the metal oxides alone it was hardly better than predicting no change. Barriers for electrons failed the same check (1.6 eV off, no better than no change), and oxynitrides, the interface's own dipole and the other properties are unchecked.", "properties": {"barrier for holes": {"bar": "missed, with an error in a change of 0.63 eV, where 0.5 was allowed and predicting no change gives 1.03", "least_change_taken_as_resolved": "0.65 eV"}}, "failed": {"barrier for electrons": "an error in a change of 1.63 eV, against a bar of 0.50 and 1.60 for predicting no change"}}, "known_limit": "Against 12 measured cases on GaN and SiC, ten of this method's conduction edges were within about 0.8 eV, as often high as low. MgO's was about 3 eV too low, and that of an oxide of Al and Ti 1.5 eV too high. So a change in the barrier for electrons between insulators was no better than predicting none.", "caveats": ["By our own rule, a cell is partly crystallised if its cations' strongest Bragg peak is over half a perfect crystal's. Glassy ones have 0.15 to 0.4 of it, and some lie between.", "The hybrid's gaps of these glasses can miss those of real films by about 2 eV either way. Silica's is 9.9 eV against a measured 8.9 (Afanas'ev and Stesmans, 2000), and MgO's barriers on GaN are 2.3 eV for holes and 0.1 for electrons, against a measured 1.2 and 2.8 (Supardan and colleagues, 2019)."], "against_photoemission": "This very pair wasn't compared. In the check's SiO₂ on 4H-SiC, the insulator's conduction edge over the channel's valence edge is 0.13 eV above one group's measured value, and the barrier for holes is 0.88 eV above one group's measured value. Nitrogen moves the valence edge, and this design may miss by another amount.", "quench_ps": 13.8, "partly_crystallised": false, "strongest_bragg_peak_of_the_cations": 0.25, "barriers_ev": {"electrons": 1.005, "holes": 2.006}, "r2scan_gap_at_one_k_point_ev": 2.393, "largest_force_left_ev_angstrom": 0.043, "structure_from_learned_potential": {"lattice_angstrom": [[9.228, 5.328, 0.0], [-9.228, 5.328, 0.0], [0.0, 0.0, 45.241]], "sites_fractional": [["Si", 0.0018, 0.5076, 0.6058], ["Si", 0.1683, 0.8463, 0.6078], ["Si", 0.9986, 0.0083, 0.605], ["Si", 0.1717, 0.3374, 0.6048], ["Si", 0.3393, 0.6712, 0.6083], ["Si", 0.3379, 0.1707, 0.6058], ["Si", 0.4991, 0.4997, 0.605], ["Si", 0.6671, 0.8414, 0.6063], ["Si", 0.509, 0.0103, 0.6047], ["Si", 0.6748, 0.3419, 0.6049], ["Si", 0.835, 0.6683, 0.6058], ["Si", 0.8386, 0.1757, 0.6043], ["C", 0.1715, 0.676, 0.5946], ["C", 0.3374, 0.0046, 0.5923], ["C", 0.17, 0.1698, 0.5915], ["C", 0.335, 0.5043, 0.5916], ["C", 0.5013, 0.8383, 0.5921], ["C", 0.5036, 0.3357, 0.5918], ["C", 0.6673, 0.6716, 0.5935], ["C", 0.8321, 0.0048, 0.5913], ["C", 0.673, 0.1751, 0.5906], ["C", 0.8373, 0.5063, 0.59], ["C", 0.9998, 0.8394, 0.5928], ["C", 0.0058, 0.3406, 0.5919], ["Si", 0.1679, 0.6689, 0.5513], ["Si", 0.3337, 0.0003, 0.5503], ["Si", 0.1674, 0.1671, 0.5499], ["Si", 0.3334, 0.5009, 0.5501], ["Si", 0.4998, 0.8337, 0.5504], ["Si", 0.5004, 0.3333, 0.5501], ["Si", 0.6667, 0.6676, 0.5506], ["Si", 0.8325, 0.0003, 0.5498], ["Si", 0.6678, 0.1682, 0.5495], ["Si", 0.834, 0.5009, 0.5495], ["Si", 1.0, 0.834, 0.5505], ["Si", 0.001, 0.3348, 0.55], ["C", 0.1667, 0.5, 0.5363], ["C", 0.3333, 0.8333, 0.5363], ["C", 0.1667, 1.0, 0.5363], ["C", 0.3333, 0.3333, 0.5363], ["C", 0.5, 0.6667, 0.5363], ["C", 0.5, 0.1667, 0.5363], ["C", 0.6667, 0.5, 0.5363], ["C", 0.8333, 0.8333, 0.5363], ["C", 0.6667, 1.0, 0.5363], ["C", 0.8333, 0.3333, 0.5363], ["C", 0.0, 0.6667, 0.5363], ["C", 0.0, 0.1667, 0.5363], ["Si", 0.1667, 0.5, 0.4944], ["Si", 0.3333, 0.8333, 0.4944], ["Si", 0.1667, 1.0, 0.4944], ["Si", 0.3333, 0.3333, 0.4944], ["Si", 0.5, 0.6667, 0.4944], ["Si", 0.5, 0.1667, 0.4944], ["Si", 0.6667, 0.5, 0.4944], ["Si", 0.8333, 0.8333, 0.4944], ["Si", 0.6667, 1.0, 0.4944], ["Si", 0.8333, 0.3333, 0.4944], ["Si", 0.0, 0.6667, 0.4944], ["Si", 0.0, 0.1667, 0.4944], ["C", 0.1667, 0.6667, 0.4805], ["C", 0.3333, 0.0, 0.4805], ["C", 0.1667, 0.1667, 0.4805], ["C", 0.3333, 0.5, 0.4805], ["C", 0.5, 0.8333, 0.4805], ["C", 0.5, 0.3333, 0.4805], ["C", 0.6667, 0.6667, 0.4805], ["C", 0.8333, 0.0, 0.4805], ["C", 0.6667, 0.1667, 0.4805], ["C", 0.8333, 0.5, 0.4805], ["C", 0.0, 0.8333, 0.4805], ["C", 0.0, 0.3333, 0.4805], ["Si", 0.1667, 0.6667, 0.4388], ["Si", 0.3333, 0.0, 0.4388], ["Si", 0.1667, 0.1667, 0.4388], ["Si", 0.3333, 0.5, 0.4388], ["Si", 0.5, 0.8333, 0.4388], ["Si", 0.5, 0.3333, 0.4388], ["Si", 0.6667, 0.6667, 0.4388], ["Si", 0.8333, 0.0, 0.4388], ["Si", 0.6667, 0.1667, 0.4388], ["Si", 0.8333, 0.5, 0.4388], ["Si", 0.0, 0.8333, 0.4388], ["Si", 0.0, 0.3333, 0.4388], ["C", 1.0, 0.5, 0.425], ["C", 0.1667, 0.8333, 0.425], ["C", 0.0, 0.0, 0.425], ["C", 0.1667, 0.3333, 0.425], ["C", 0.3333, 0.6667, 0.425], ["C", 0.3333, 0.1667, 0.425], ["C", 0.5, 0.5, 0.425], ["C", 0.6667, 0.8333, 0.425], ["C", 0.5, 1.0, 0.425], ["C", 0.6667, 0.3333, 0.425], ["C", 0.8333, 0.6667, 0.425], ["C", 0.8333, 0.1667, 0.425], ["Si", 1.0, 0.5, 0.3831], ["Si", 0.1667, 0.8333, 0.3831], ["Si", 0.0, 0.0, 0.3831], ["Si", 0.1667, 0.3333, 0.3831], ["Si", 0.3333, 0.6667, 0.3831], ["Si", 0.3333, 0.1667, 0.3831], ["Si", 0.5, 0.5, 0.3831], ["Si", 0.6667, 0.8333, 0.3831], ["Si", 0.5, 1.0, 0.3831], ["Si", 0.6667, 0.3333, 0.3831], ["Si", 0.8333, 0.6667, 0.3831], ["Si", 0.8333, 0.1667, 0.3831], ["C", 0.1667, 0.6667, 0.3692], ["C", 0.3333, 0.0, 0.3692], ["C", 0.1667, 0.1667, 0.3692], ["C", 0.3333, 0.5, 0.3692], ["C", 0.5, 0.8333, 0.3692], ["C", 0.5, 0.3333, 0.3692], ["C", 0.6667, 0.6667, 0.3692], ["C", 0.8333, 0.0, 0.3692], ["C", 0.6667, 0.1667, 0.3692], ["C", 0.8333, 0.5, 0.3692], ["C", 0.0, 0.8333, 0.3692], ["C", 0.0, 0.3333, 0.3692], ["H", 0.1667, 0.6667, 0.3455], ["H", 0.3333, 0.0, 0.3455], ["H", 0.1667, 0.1667, 0.3455], ["H", 0.3333, 0.5, 0.3455], ["H", 0.5, 0.8333, 0.3455], ["H", 0.5, 0.3333, 0.3455], ["H", 0.6667, 0.6667, 0.3455], ["H", 0.8333, 0.0, 0.3455], ["H", 0.6667, 0.1667, 0.3455], ["H", 0.8333, 0.5, 0.3455], ["H", 0.0, 0.8333, 0.3455], ["H", 0.0, 0.3333, 0.3455], ["Si", 0.9996, 0.5029, 0.0016], ["Si", 0.1649, 0.8298, 0.9992], ["Si", 0.0088, 0.0036, 0.0009], ["Si", 0.1606, 0.337, 0.0015], ["Si", 0.3389, 0.6642, 0.999], ["Si", 0.3376, 0.1782, 0.9975], ["Si", 0.5028, 0.5012, 0.0009], ["Si", 0.6627, 0.8358, 0.0011], ["Si", 0.4982, 0.0066, 0.0008], ["Si", 0.6723, 0.3384, 0.9995], ["Si", 0.8356, 0.6789, 0.0001], ["Si", 0.8233, 0.1629, 0.9967], ["C", 0.1717, 0.6672, 0.0135], ["C", 0.3285, 0.004, 0.012], ["C", 0.1701, 0.1733, 0.0133], ["C", 0.3341, 0.4991, 0.0146], ["C", 0.4971, 0.8366, 0.014], ["C", 0.5042, 0.3356, 0.0137], ["C", 0.6661, 0.6702, 0.0141], ["C", 0.8355, 0.0018, 0.0121], ["C", 0.6663, 0.1702, 0.0142], ["C", 0.8338, 0.508, 0.0134], ["C", 0.0034, 0.8355, 0.0149], ["C", 0.9908, 0.3307, 0.0137], ["Si", 0.1683, 0.667, 0.0555], ["Si", 0.332, 0.0011, 0.0549], ["Si", 0.1678, 0.1679, 0.0555], ["Si", 0.3335, 0.5, 0.0559], ["Si", 0.4989, 0.8336, 0.0557], ["Si", 0.5006, 0.333, 0.0555], ["Si", 0.6667, 0.6672, 0.0559], ["Si", 0.8338, 0.0009, 0.0549], ["Si", 0.6672, 0.1677, 0.0555], ["Si", 0.833, 0.5014, 0.0555], ["Si", 0.0007, 0.8333, 0.0561], ["Si", 0.9973, 0.332, 0.0555], ["C", 0.1667, 0.5, 0.0694], ["C", 0.3333, 0.8333, 0.0694], ["C", 0.1667, 1.0, 0.0694], ["C", 0.3333, 0.3333, 0.0694], ["C", 0.5, 0.6667, 0.0694], ["C", 0.5, 0.1667, 0.0694], ["C", 0.6667, 0.5, 0.0694], ["C", 0.8333, 0.8333, 0.0694], ["C", 0.6667, 1.0, 0.0694], ["C", 0.8333, 0.3333, 0.0694], ["C", 0.0, 0.6667, 0.0694], ["C", 0.0, 0.1667, 0.0694], ["Si", 0.1667, 0.5, 0.1113], ["Si", 0.3333, 0.8333, 0.1113], ["Si", 0.1667, 1.0, 0.1113], ["Si", 0.3333, 0.3333, 0.1113], ["Si", 0.5, 0.6667, 0.1113], ["Si", 0.5, 0.1667, 0.1113], ["Si", 0.6667, 0.5, 0.1113], ["Si", 0.8333, 0.8333, 0.1113], ["Si", 0.6667, 1.0, 0.1113], ["Si", 0.8333, 0.3333, 0.1113], ["Si", 0.0, 0.6667, 0.1113], ["Si", 0.0, 0.1667, 0.1113], ["C", 0.1667, 0.6667, 0.1252], ["C", 0.3333, 0.0, 0.1252], ["C", 0.1667, 0.1667, 0.1252], ["C", 0.3333, 0.5, 0.1252], ["C", 0.5, 0.8333, 0.1252], ["C", 0.5, 0.3333, 0.1252], ["C", 0.6667, 0.6667, 0.1252], ["C", 0.8333, 0.0, 0.1252], ["C", 0.6667, 0.1667, 0.1252], ["C", 0.8333, 0.5, 0.1252], ["C", 0.0, 0.8333, 0.1252], ["C", 0.0, 0.3333, 0.1252], ["Si", 0.1667, 0.6667, 0.167], ["Si", 0.3333, 0.0, 0.167], ["Si", 0.1667, 0.1667, 0.167], ["Si", 0.3333, 0.5, 0.167], ["Si", 0.5, 0.8333, 0.167], ["Si", 0.5, 0.3333, 0.167], ["Si", 0.6667, 0.6667, 0.167], ["Si", 0.8333, 0.0, 0.167], ["Si", 0.6667, 0.1667, 0.167], ["Si", 0.8333, 0.5, 0.167], ["Si", 0.0, 0.8333, 0.167], ["Si", 0.0, 0.3333, 0.167], ["C", 1.0, 0.5, 0.1808], ["C", 0.1667, 0.8333, 0.1808], ["C", 0.0, 0.0, 0.1808], ["C", 0.1667, 0.3333, 0.1808], ["C", 0.3333, 0.6667, 0.1808], ["C", 0.3333, 0.1667, 0.1808], ["C", 0.5, 0.5, 0.1808], ["C", 0.6667, 0.8333, 0.1808], ["C", 0.5, 1.0, 0.1808], ["C", 0.6667, 0.3333, 0.1808], ["C", 0.8333, 0.6667, 0.1808], ["C", 0.8333, 0.1667, 0.1808], ["Si", 1.0, 0.5, 0.2226], ["Si", 0.1667, 0.8333, 0.2226], ["Si", 0.0, 0.0, 0.2226], ["Si", 0.1667, 0.3333, 0.2226], ["Si", 0.3333, 0.6667, 0.2226], ["Si", 0.3333, 0.1667, 0.2226], ["Si", 0.5, 0.5, 0.2226], ["Si", 0.6667, 0.8333, 0.2226], ["Si", 0.5, 1.0, 0.2226], ["Si", 0.6667, 0.3333, 0.2226], ["Si", 0.8333, 0.6667, 0.2226], ["Si", 0.8333, 0.1667, 0.2226], ["C", 0.1667, 0.6667, 0.2366], ["C", 0.3333, 0.0, 0.2366], ["C", 0.1667, 0.1667, 0.2366], ["C", 0.3333, 0.5, 0.2366], ["C", 0.5, 0.8333, 0.2366], ["C", 0.5, 0.3333, 0.2366], ["C", 0.6667, 0.6667, 0.2366], ["C", 0.8333, 0.0, 0.2366], ["C", 0.6667, 0.1667, 0.2366], ["C", 0.8333, 0.5, 0.2366], ["C", 0.0, 0.8333, 0.2366], ["C", 0.0, 0.3333, 0.2366], ["H", 0.1667, 0.6667, 0.2602], ["H", 0.3333, 0.0, 0.2602], ["H", 0.1667, 0.1667, 0.2602], ["H", 0.3333, 0.5, 0.2602], ["H", 0.5, 0.8333, 0.2602], ["H", 0.5, 0.3333, 0.2602], ["H", 0.6667, 0.6667, 0.2602], ["H", 0.8333, 0.0, 0.2602], ["H", 0.6667, 0.1667, 0.2602], ["H", 0.8333, 0.5, 0.2602], ["H", 0.0, 0.8333, 0.2602], ["H", 0.0, 0.3333, 0.2602], ["O", 0.3379, 0.7141, 0.8654], ["O", 0.2357, 0.5537, 0.8175], ["O", 0.5157, 0.663, 0.6881], ["O", 0.0209, 0.9071, 0.7658], ["O", 0.2642, 0.6922, 0.7135], ["O", 0.4456, 0.2742, 0.8368], ["O", 0.6886, 0.3452, 0.963], ["Ta", 0.0341, 0.1776, 0.6712], ["N", 0.0707, 0.2778, 0.7459], ["O", 0.0203, 0.6043, 0.8122], ["N", 0.4788, 0.862, 0.9213], ["O", 0.1924, 0.0967, 0.8099], ["Ta", 0.462, 0.9666, 0.7859], ["O", 0.7603, 0.2781, 0.9116], ["O", 0.3352, 0.1621, 0.6422], ["O", 0.3236, 0.9887, 0.6892], ["O", 0.9833, 0.5102, 0.6414], ["N", 0.3642, 0.6647, 0.6455], ["O", 0.8341, 0.6461, 0.6415], ["Ta", 0.3707, 0.8816, 0.8886], ["O", 0.0399, 0.996, 0.9655], ["Ta", 0.8409, 0.5482, 0.8283], ["Si", 0.2325, 0.5492, 0.8536], ["O", 0.1689, 0.391, 0.6918], ["O", 0.7221, 0.0311, 0.896], ["Ta", 0.8239, 0.8228, 0.775], ["Si", 0.5152, 0.7759, 0.6644], ["O", 0.2531, 0.193, 0.882], ["O", 0.8095, 0.6799, 0.8052], ["Si", 0.9438, 0.8185, 0.8776], ["Si", 0.7423, 0.3681, 0.7144], ["O", 0.2958, 0.2167, 0.7472], ["O", 0.5994, 0.9878, 0.8141], ["O", 0.0452, 0.2606, 0.8924], ["Si", 0.513, 0.7467, 0.9406], ["O", 0.0005, 0.5169, 0.966], ["Ta", 0.6915, 0.1015, 0.6713], ["O", 0.8167, 0.8592, 0.8743], ["Si", 0.9285, 0.8671, 0.9439], ["O", 0.4797, 0.4065, 0.7848], ["O", 0.8084, 0.9564, 0.7489], ["O", 0.8226, 0.1668, 0.7843], ["Ta", 0.8919, 0.2913, 0.8743], ["O", 0.5005, 0.0249, 0.9654], ["Ta", 0.2295, 0.0617, 0.7697], ["O", 0.3559, 0.2167, 0.9613], ["Ta", 0.2682, 0.097, 0.8482], ["O", 0.9813, 0.8168, 0.9141], ["O", 0.2759, 0.929, 0.748], ["Ta", 0.873, 0.1619, 0.7432], ["O", 0.3578, 0.9859, 0.8531], ["O", 0.7848, 0.1424, 0.9615], ["O", 0.6686, 0.6556, 0.7524], ["Si", 0.2195, 0.3209, 0.8902], ["O", 0.1767, 0.3312, 0.6415], ["O", 0.5649, 0.3795, 0.9189], ["O", 0.8464, 0.7171, 0.9639], ["Ta", 0.5126, 0.4659, 0.745], ["Si", 0.1689, 0.6292, 0.7971], ["Si", 0.4346, 0.3651, 0.9406], ["O", 0.524, 0.9451, 0.7478], ["O", 0.8517, 0.16, 0.8426], ["Si", 0.2356, 0.4804, 0.9424], ["O", 0.5371, 0.9099, 0.6876], ["O", 0.1451, 0.5335, 0.9215], ["O", 0.8489, 0.1856, 0.641], ["O", 0.1463, 0.3522, 0.966], ["Ta", 0.6179, 0.0707, 0.9306], ["O", 0.8293, 0.3127, 0.7353], ["O", 0.5433, 0.0378, 0.64], ["O", 0.4807, 0.4738, 0.6406], ["Si", 0.719, 0.3926, 0.9282], ["O", 0.6257, 0.3809, 0.7356], ["O", 0.8808, 0.659, 0.8637], ["O", 0.6381, 0.8267, 0.9656], ["O", 0.8633, 0.5434, 0.9204], ["Si", 0.7388, 0.8882, 0.9017], ["O", 0.1881, 0.7872, 0.9036], ["O", 0.8483, 0.9439, 0.9294], ["O", 0.2885, 0.8022, 0.7975], ["Si", 0.7783, 0.0649, 0.813], ["O", 0.8016, 0.3832, 0.8561], ["Si", 0.2379, 0.0291, 0.665], ["O", 0.36, 0.5235, 0.7449], ["O", 0.0828, 0.9323, 0.8597], ["O", 0.9875, 0.0366, 0.6402], ["N", 0.3161, 0.4031, 0.9217], ["O", 0.434, 0.4082, 0.7021], ["Ta", 0.3696, 0.8855, 0.7174], ["O", 0.1291, 0.5665, 0.7643], ["O", 0.6044, 0.727, 0.9129], ["O", 0.5131, 0.4979, 0.9647], ["Ta", 0.1776, 0.4723, 0.7339], ["O", 0.163, 0.8844, 0.6434], ["N", 0.4434, 0.1328, 0.7876], ["Ta", 0.0585, 0.6489, 0.9336], ["O", 0.0619, 0.4733, 0.8632], ["O", 0.7008, 0.3592, 0.6407], ["Si", 0.8395, 0.507, 0.6573], ["O", 0.1465, 0.0925, 0.684], ["O", 0.2877, 0.4406, 0.8638], ["Si", 0.519, 0.3028, 0.8046], ["O", 0.8101, 0.9328, 0.8074], ["N", 0.8617, 0.1195, 0.695], ["O", 0.693, 0.3878, 0.8064], ["N", 0.3569, 0.6377, 0.9607], ["O", 0.662, 0.8601, 0.6432], ["N", 0.8406, 0.5039, 0.6929], ["Ta", 0.3692, 0.4797, 0.6726], ["O", 0.146, 0.8015, 0.963], ["O", 0.4845, 0.0853, 0.905], ["O", 0.6431, 0.2102, 0.6946]]}, "structure_after_r2scan": {"lattice_angstrom": [[9.228, 5.328, 0.0], [-9.228, 5.328, 0.0], [0.0, 0.0, 45.241]], "sites_fractional": [["Si", 0.9998, 0.503, 0.6061], ["Si", 0.1665, 0.8405, 0.6075], ["Si", 0.9977, 0.0036, 0.6047], ["Si", 0.1701, 0.3323, 0.605], ["Si", 0.337, 0.665, 0.6082], ["Si", 0.3362, 0.1651, 0.606], ["Si", 0.4981, 0.4946, 0.6049], ["Si", 0.6655, 0.8363, 0.6062], ["Si", 0.5063, 0.0047, 0.6048], ["Si", 0.6727, 0.3377, 0.6049], ["Si", 0.8338, 0.6639, 0.6063], ["Si", 0.8362, 0.1709, 0.6043], ["C", 0.1698, 0.6711, 0.5947], ["C", 0.3358, 0.0001, 0.5922], ["C", 0.1692, 0.1659, 0.5916], ["C", 0.3337, 0.4994, 0.5916], ["C", 0.4998, 0.8336, 0.5922], ["C", 0.5017, 0.331, 0.5918], ["C", 0.6664, 0.6675, 0.5937], ["C", 0.8308, 0.0006, 0.5914], ["C", 0.6707, 0.1707, 0.5909], ["C", 0.8359, 0.5026, 0.5901], ["C", 0.9983, 0.835, 0.5928], ["C", 0.0043, 0.3366, 0.5923], ["Si", 0.1676, 0.668, 0.5513], ["Si", 0.3336, 0.9996, 0.5503], ["Si", 0.1675, 0.1665, 0.55], ["Si", 0.333, 0.4999, 0.5501], ["Si", 0.4994, 0.8329, 0.5504], ["Si", 0.5, 0.3323, 0.5501], ["Si", 0.6666, 0.6669, 0.5507], ["Si", 0.8321, 0.9996, 0.5498], ["Si", 0.6675, 0.1676, 0.5497], ["Si", 0.8338, 0.5004, 0.5496], ["Si", 0.9996, 0.8332, 0.5506], ["Si", 0.0008, 0.3342, 0.5502], ["C", 0.1667, 0.5, 0.5363], ["C", 0.3333, 0.8333, 0.5363], ["C", 0.1667, 1.0, 0.5363], ["C", 0.3333, 0.3333, 0.5363], ["C", 0.5, 0.6667, 0.5363], ["C", 0.5, 0.1667, 0.5363], ["C", 0.6667, 0.5, 0.5363], ["C", 0.8333, 0.8333, 0.5363], ["C", 0.6667, 1.0, 0.5363], ["C", 0.8333, 0.3333, 0.5363], ["C", 0.0, 0.6667, 0.5363], ["C", 0.0, 0.1667, 0.5363], ["Si", 0.1667, 0.5, 0.4944], ["Si", 0.3333, 0.8333, 0.4944], ["Si", 0.1667, 1.0, 0.4944], ["Si", 0.3333, 0.3333, 0.4944], ["Si", 0.5, 0.6667, 0.4944], ["Si", 0.5, 0.1667, 0.4944], ["Si", 0.6667, 0.5, 0.4944], ["Si", 0.8333, 0.8333, 0.4944], ["Si", 0.6667, 1.0, 0.4944], ["Si", 0.8333, 0.3333, 0.4944], ["Si", 0.0, 0.6667, 0.4944], ["Si", 0.0, 0.1667, 0.4944], ["C", 0.1667, 0.6667, 0.4805], ["C", 0.3333, 0.0, 0.4805], ["C", 0.1667, 0.1667, 0.4805], ["C", 0.3333, 0.5, 0.4805], ["C", 0.5, 0.8333, 0.4805], ["C", 0.5, 0.3333, 0.4805], ["C", 0.6667, 0.6667, 0.4805], ["C", 0.8333, 0.0, 0.4805], ["C", 0.6667, 0.1667, 0.4805], ["C", 0.8333, 0.5, 0.4805], ["C", 0.0, 0.8333, 0.4805], ["C", 0.0, 0.3333, 0.4805], ["Si", 0.1667, 0.6667, 0.4388], ["Si", 0.3333, 0.0, 0.4388], ["Si", 0.1667, 0.1667, 0.4388], ["Si", 0.3333, 0.5, 0.4388], ["Si", 0.5, 0.8333, 0.4388], ["Si", 0.5, 0.3333, 0.4388], ["Si", 0.6667, 0.6667, 0.4388], ["Si", 0.8333, 0.0, 0.4388], ["Si", 0.6667, 0.1667, 0.4388], ["Si", 0.8333, 0.5, 0.4388], ["Si", 0.0, 0.8333, 0.4388], ["Si", 0.0, 0.3333, 0.4388], ["C", 1.0, 0.5, 0.425], ["C", 0.1667, 0.8333, 0.425], ["C", 0.0, 0.0, 0.425], ["C", 0.1667, 0.3333, 0.425], ["C", 0.3333, 0.6667, 0.425], ["C", 0.3333, 0.1667, 0.425], ["C", 0.5, 0.5, 0.425], ["C", 0.6667, 0.8333, 0.425], ["C", 0.5, 1.0, 0.425], ["C", 0.6667, 0.3333, 0.425], ["C", 0.8333, 0.6667, 0.425], ["C", 0.8333, 0.1667, 0.425], ["Si", 1.0, 0.5, 0.3831], ["Si", 0.1667, 0.8333, 0.3831], ["Si", 0.0, 0.0, 0.3831], ["Si", 0.1667, 0.3333, 0.3831], ["Si", 0.3333, 0.6667, 0.3831], ["Si", 0.3333, 0.1667, 0.3831], ["Si", 0.5, 0.5, 0.3831], ["Si", 0.6667, 0.8333, 0.3831], ["Si", 0.5, 1.0, 0.3831], ["Si", 0.6667, 0.3333, 0.3831], ["Si", 0.8333, 0.6667, 0.3831], ["Si", 0.8333, 0.1667, 0.3831], ["C", 0.1667, 0.6667, 0.3692], ["C", 0.3333, 0.0, 0.3692], ["C", 0.1667, 0.1667, 0.3692], ["C", 0.3333, 0.5, 0.3692], ["C", 0.5, 0.8333, 0.3692], ["C", 0.5, 0.3333, 0.3692], ["C", 0.6667, 0.6667, 0.3692], ["C", 0.8333, 0.0, 0.3692], ["C", 0.6667, 0.1667, 0.3692], ["C", 0.8333, 0.5, 0.3692], ["C", 0.0, 0.8333, 0.3692], ["C", 0.0, 0.3333, 0.3692], ["H", 0.1667, 0.6667, 0.3455], ["H", 0.3333, 0.0, 0.3455], ["H", 0.1667, 0.1667, 0.3455], ["H", 0.3333, 0.5, 0.3455], ["H", 0.5, 0.8333, 0.3455], ["H", 0.5, 0.3333, 0.3455], ["H", 0.6667, 0.6667, 0.3455], ["H", 0.8333, 0.0, 0.3455], ["H", 0.6667, 0.1667, 0.3455], ["H", 0.8333, 0.5, 0.3455], ["H", 0.0, 0.8333, 0.3455], ["H", 0.0, 0.3333, 0.3455], ["Si", 0.998, 0.4984, 0.0019], ["Si", 0.1625, 0.825, 0.9992], ["Si", 0.0065, 0.9986, 0.0005], ["Si", 0.1589, 0.3323, 0.0017], ["Si", 0.337, 0.6589, 0.9989], ["Si", 0.3358, 0.1729, 0.998], ["Si", 0.5008, 0.4961, 0.001], ["Si", 0.6616, 0.8313, 0.001], ["Si", 0.4963, 0.0015, 0.0006], ["Si", 0.6704, 0.3338, 0.9999], ["Si", 0.8337, 0.6739, 0.0003], ["Si", 0.8216, 0.1583, 0.997], ["C", 0.1705, 0.6635, 0.0135], ["C", 0.3271, 0.9994, 0.0119], ["C", 0.1678, 0.1686, 0.0132], ["C", 0.3326, 0.4948, 0.0146], ["C", 0.496, 0.8325, 0.0138], ["C", 0.5027, 0.3316, 0.0139], ["C", 0.6642, 0.6658, 0.0141], ["C", 0.8344, 0.9977, 0.0121], ["C", 0.6642, 0.1658, 0.0142], ["C", 0.8324, 0.5039, 0.0136], ["C", 0.0017, 0.8316, 0.0149], ["C", 0.9898, 0.327, 0.0139], ["Si", 0.1682, 0.6665, 0.0554], ["Si", 0.3316, 0.0001, 0.0548], ["Si", 0.1673, 0.167, 0.0554], ["Si", 0.3332, 0.4992, 0.0559], ["Si", 0.4985, 0.8328, 0.0556], ["Si", 0.5004, 0.3325, 0.0556], ["Si", 0.6663, 0.6663, 0.0558], ["Si", 0.8337, 0.0001, 0.0549], ["Si", 0.6667, 0.1668, 0.0555], ["Si", 0.8327, 0.5008, 0.0556], ["Si", 0.0004, 0.8327, 0.056], ["Si", 0.9969, 0.3312, 0.0555], ["C", 0.1667, 0.5, 0.0694], ["C", 0.3333, 0.8333, 0.0694], ["C", 0.1667, 1.0, 0.0694], ["C", 0.3333, 0.3333, 0.0694], ["C", 0.5, 0.6667, 0.0694], ["C", 0.5, 0.1667, 0.0694], ["C", 0.6667, 0.5, 0.0694], ["C", 0.8333, 0.8333, 0.0694], ["C", 0.6667, 1.0, 0.0694], ["C", 0.8333, 0.3333, 0.0694], ["C", 0.0, 0.6667, 0.0694], ["C", 0.0, 0.1667, 0.0694], ["Si", 0.1667, 0.5, 0.1113], ["Si", 0.3333, 0.8333, 0.1113], ["Si", 0.1667, 1.0, 0.1113], ["Si", 0.3333, 0.3333, 0.1113], ["Si", 0.5, 0.6667, 0.1113], ["Si", 0.5, 0.1667, 0.1113], ["Si", 0.6667, 0.5, 0.1113], ["Si", 0.8333, 0.8333, 0.1113], ["Si", 0.6667, 1.0, 0.1113], ["Si", 0.8333, 0.3333, 0.1113], ["Si", 0.0, 0.6667, 0.1113], ["Si", 0.0, 0.1667, 0.1113], ["C", 0.1667, 0.6667, 0.1252], ["C", 0.3333, 0.0, 0.1252], ["C", 0.1667, 0.1667, 0.1252], ["C", 0.3333, 0.5, 0.1252], ["C", 0.5, 0.8333, 0.1252], ["C", 0.5, 0.3333, 0.1252], ["C", 0.6667, 0.6667, 0.1252], ["C", 0.8333, 0.0, 0.1252], ["C", 0.6667, 0.1667, 0.1252], ["C", 0.8333, 0.5, 0.1252], ["C", 0.0, 0.8333, 0.1252], ["C", 0.0, 0.3333, 0.1252], ["Si", 0.1667, 0.6667, 0.167], ["Si", 0.3333, 0.0, 0.167], ["Si", 0.1667, 0.1667, 0.167], ["Si", 0.3333, 0.5, 0.167], ["Si", 0.5, 0.8333, 0.167], ["Si", 0.5, 0.3333, 0.167], ["Si", 0.6667, 0.6667, 0.167], ["Si", 0.8333, 0.0, 0.167], ["Si", 0.6667, 0.1667, 0.167], ["Si", 0.8333, 0.5, 0.167], ["Si", 0.0, 0.8333, 0.167], ["Si", 0.0, 0.3333, 0.167], ["C", 1.0, 0.5, 0.1808], ["C", 0.1667, 0.8333, 0.1808], ["C", 0.0, 0.0, 0.1808], ["C", 0.1667, 0.3333, 0.1808], ["C", 0.3333, 0.6667, 0.1808], ["C", 0.3333, 0.1667, 0.1808], ["C", 0.5, 0.5, 0.1808], ["C", 0.6667, 0.8333, 0.1808], ["C", 0.5, 1.0, 0.1808], ["C", 0.6667, 0.3333, 0.1808], ["C", 0.8333, 0.6667, 0.1808], ["C", 0.8333, 0.1667, 0.1808], ["Si", 1.0, 0.5, 0.2226], ["Si", 0.1667, 0.8333, 0.2226], ["Si", 0.0, 0.0, 0.2226], ["Si", 0.1667, 0.3333, 0.2226], ["Si", 0.3333, 0.6667, 0.2226], ["Si", 0.3333, 0.1667, 0.2226], ["Si", 0.5, 0.5, 0.2226], ["Si", 0.6667, 0.8333, 0.2226], ["Si", 0.5, 1.0, 0.2226], ["Si", 0.6667, 0.3333, 0.2226], ["Si", 0.8333, 0.6667, 0.2226], ["Si", 0.8333, 0.1667, 0.2226], ["C", 0.1667, 0.6667, 0.2366], ["C", 0.3333, 0.0, 0.2366], ["C", 0.1667, 0.1667, 0.2366], ["C", 0.3333, 0.5, 0.2366], ["C", 0.5, 0.8333, 0.2366], ["C", 0.5, 0.3333, 0.2366], ["C", 0.6667, 0.6667, 0.2366], ["C", 0.8333, 0.0, 0.2366], ["C", 0.6667, 0.1667, 0.2366], ["C", 0.8333, 0.5, 0.2366], ["C", 0.0, 0.8333, 0.2366], ["C", 0.0, 0.3333, 0.2366], ["H", 0.1667, 0.6667, 0.2602], ["H", 0.3333, 0.0, 0.2602], ["H", 0.1667, 0.1667, 0.2602], ["H", 0.3333, 0.5, 0.2602], ["H", 0.5, 0.8333, 0.2602], ["H", 0.5, 0.3333, 0.2602], ["H", 0.6667, 0.6667, 0.2602], ["H", 0.8333, 0.0, 0.2602], ["H", 0.6667, 0.1667, 0.2602], ["H", 0.8333, 0.5, 0.2602], ["H", 0.0, 0.8333, 0.2602], ["H", 0.0, 0.3333, 0.2602], ["O", 0.323, 0.6881, 0.866], ["O", 0.2237, 0.5254, 0.8179], ["O", 0.5128, 0.6463, 0.6878], ["O", 0.0109, 0.8753, 0.7662], ["O", 0.2572, 0.6674, 0.7137], ["O", 0.4367, 0.2513, 0.8365], ["O", 0.6874, 0.3384, 0.9635], ["Ta", 0.0344, 0.1625, 0.6718], ["N", 0.0624, 0.2468, 0.7467], ["O", 0.0094, 0.5779, 0.8126], ["N", 0.4812, 0.8496, 0.9205], ["O", 0.1845, 0.0713, 0.8097], ["Ta", 0.4512, 0.9375, 0.7856], ["O", 0.7546, 0.2626, 0.9123], ["O", 0.3335, 0.152, 0.6426], ["O", 0.3192, 0.9714, 0.6898], ["O", 0.9797, 0.5029, 0.6417], ["N", 0.361, 0.6525, 0.6456], ["O", 0.8329, 0.6407, 0.642], ["Ta", 0.3677, 0.8623, 0.888], ["O", 0.0362, 0.9873, 0.9651], ["Ta", 0.8294, 0.5212, 0.8285], ["Si", 0.2197, 0.5226, 0.854], ["O", 0.1632, 0.3703, 0.6925], ["O", 0.7231, 0.0211, 0.8949], ["Ta", 0.814, 0.7948, 0.7744], ["Si", 0.5113, 0.7602, 0.6645], ["O", 0.2429, 0.1693, 0.8823], ["O", 0.7967, 0.6504, 0.805], ["Si", 0.9358, 0.7958, 0.8772], ["Si", 0.7412, 0.3494, 0.7137], ["O", 0.286, 0.186, 0.7467], ["O", 0.5889, 0.9592, 0.814], ["O", 0.0366, 0.2372, 0.8931], ["Si", 0.5127, 0.7346, 0.9406], ["O", 0.9984, 0.508, 0.9662], ["Ta", 0.6877, 0.0809, 0.6705], ["O", 0.8127, 0.8421, 0.8738], ["Si", 0.9266, 0.8565, 0.9435], ["O", 0.4713, 0.3773, 0.784], ["O", 0.802, 0.9301, 0.7483], ["O", 0.8084, 0.138, 0.7832], ["Ta", 0.8791, 0.2605, 0.8743], ["O", 0.4939, 0.0138, 0.965], ["Ta", 0.2189, 0.0324, 0.7696], ["O", 0.3543, 0.2077, 0.9618], ["Ta", 0.2609, 0.0753, 0.8483], ["O", 0.9759, 0.8002, 0.9139], ["O", 0.269, 0.9, 0.749], ["Ta", 0.8649, 0.1357, 0.7425], ["O", 0.3546, 0.9677, 0.8531], ["O", 0.781, 0.1328, 0.9618], ["O", 0.6576, 0.6268, 0.7519], ["Si", 0.211, 0.2987, 0.8907], ["O", 0.1773, 0.3229, 0.6418], ["O", 0.5603, 0.3653, 0.9193], ["O", 0.8431, 0.709, 0.964], ["Ta", 0.5045, 0.4372, 0.7441], ["Si", 0.1578, 0.6019, 0.7976], ["Si", 0.4313, 0.3544, 0.9409], ["O", 0.5159, 0.9208, 0.7474], ["O", 0.8454, 0.1343, 0.8414], ["Si", 0.2327, 0.4699, 0.9421], ["O", 0.5305, 0.8908, 0.6879], ["O", 0.1405, 0.5213, 0.9214], ["O", 0.8428, 0.1762, 0.6411], ["O", 0.143, 0.3451, 0.9662], ["Ta", 0.6126, 0.057, 0.9307], ["O", 0.8327, 0.2953, 0.734], ["O", 0.5364, 0.0253, 0.6403], ["O", 0.4813, 0.4651, 0.6405], ["Si", 0.7148, 0.3791, 0.9285], ["O", 0.6186, 0.3527, 0.7351], ["O", 0.8696, 0.6345, 0.8639], ["O", 0.637, 0.8192, 0.9654], ["O", 0.8586, 0.5297, 0.9207], ["Si", 0.7367, 0.8754, 0.9009], ["O", 0.1902, 0.7782, 0.9047], ["O", 0.8465, 0.9321, 0.9286], ["O", 0.2785, 0.774, 0.7981], ["Si", 0.7678, 0.0374, 0.8121], ["O", 0.7899, 0.354, 0.8565], ["Si", 0.2381, 0.0164, 0.6651], ["O", 0.3475, 0.491, 0.7458], ["O", 0.0772, 0.9057, 0.8595], ["O", 0.9868, 0.0285, 0.6402], ["N", 0.3096, 0.3871, 0.9219], ["O", 0.427, 0.3883, 0.7013], ["Ta", 0.362, 0.8609, 0.717], ["O", 0.1195, 0.5378, 0.7649], ["O", 0.6049, 0.7139, 0.9131], ["O", 0.5098, 0.4893, 0.9646], ["Ta", 0.1661, 0.4424, 0.7346], ["O", 0.1617, 0.8741, 0.6433], ["N", 0.4327, 0.1038, 0.7878], ["Ta", 0.0543, 0.6373, 0.9337], ["O", 0.0496, 0.4455, 0.8636], ["O", 0.6965, 0.3547, 0.6407], ["Si", 0.8357, 0.4995, 0.6574], ["O", 0.1435, 0.0751, 0.6845], ["O", 0.2787, 0.4169, 0.8641], ["Si", 0.5094, 0.2745, 0.8043], ["O", 0.7995, 0.9048, 0.8065], ["N", 0.8573, 0.0971, 0.6945], ["O", 0.6837, 0.3584, 0.8066], ["N", 0.3548, 0.6284, 0.9603], ["O", 0.6589, 0.8517, 0.6437], ["N", 0.8343, 0.4905, 0.6932], ["Ta", 0.3654, 0.4646, 0.6718], ["O", 0.1406, 0.7919, 0.9629], ["O", 0.4802, 0.0686, 0.9047], ["O", 0.6449, 0.193, 0.6939]]}, "definitions": "The barrier for holes is the channel's valence edge less the insulator's, and that for electrons is the insulator's conduction edge less the channel's. By our own rule, the glass's valence edge passes over one filled level for every 20 anions, which in oxides usually puts it 0.2 to 0.7 eV under the highest, and with nitrogen can put it further. Its conduction edge passes over up to as many empty levels that are spread over fewer than ten atoms.", "run_times": ["r²SCAN and HSE06 on the channel's crystal (8 atoms): 8 s on 16 vCPUs (Intel Xeon).", "melt, quench and vibrations of the glass with PET-MAD, 6 runs (107 atoms): 2,102 to 2,209 s each on 4 vCPUs (AMD EPYC).", "r²SCAN relaxation of the glass in the DFT code, 6 runs (107 atoms): 176 to 230 s each on 16 vCPUs (AMD EPYC, Intel Xeon).", "levels of the glass in the DFT code, once with HSE06 and twice with dielectric-dependent PBE0, 6 runs (107 atoms): 232 to 495 s each on 16 vCPUs (AMD EPYC, Intel Xeon).", "melt and quench of the insulator on the channel with PET-MAD, 10 runs (280 atoms): 1,139 to 3,876 s each on 16 vCPUs (AMD EPYC).", "r²SCAN relaxation of the stack in the DFT code, 10 runs (376 atoms): 168 to 391 s each on 16 vCPUs (AMD EPYC)."]}